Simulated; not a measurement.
{"formula": "Y3Co2In3", "space_group": "C2/m", "property": "Bader charges", "method": {"name": "r²SCAN, with Bader's analysis of the density", "program": "our DFT code", "known_error": "In our tests on over 100 crystals, our DFT code's and VASP's mean charges of an element differed by 0.01 e in the median, and by about 0.3 e at most, in perchlorates, where our DFT code's match a calculation with all the electrons."}, "notes": ["Sites are numbered by element in the order of the structure's list, and are given only where an element's atoms differ by 0.05 e or more.", "A Bader charge is not an oxidation state: in a salt it's usually smaller, and in an alloy it also counts how the atoms share the space.", "Our own script averages the atoms' charges, and gives any maximum of the density on a bond between two like atoms of a non-metal or metalloid to those atoms.", "Electrons between the atoms, as in an electride, count as an atom's unless the density has a maximum there.", "The remaining notes are on the crystal's structure and ground state.", "r²SCAN puts the magnetic metals Cr, Fe and Co too low in energy beside many of their compounds, so one that has been made can seem unstable, most of all where that element is among its competing phases.", "r²SCAN can give a metal moments that are too large, or that the real one lacks, and can choose the wrong order."], "caution": "The crystal's structure or ground state is in some doubt; see the notes after the results.", "values": {"mean_charges_e": {"Y": 1.51, "Co": -0.86, "In": -0.94}, "charges_of_unlike_sites_e": {"Y1": 1.46, "Y2": 1.54, "In1": -1.16, "In2": -0.83}, "mean_basin_volumes_Å3": {"Y": 17.8, "Co": 18.9, "In": 30.3}}, "structure": {"cell": {"a": 17.476, "b": 4.154, "c": 5.076, "beta": 98.75}, "sites": [["Y", "2a", 0, 0, 0], ["Y", "4i", 0.162, 0, 0.5717], ["Co", "4i", 0.2298, 0, 0.0808], ["In", "2d", 0, 0.5, 0.5], ["In", "4i", 0.3655, 0, 0.9283]], "relaxed_in": "r²SCAN", "starting_structure": "a calculated one from the Alexandria database"}, "ground_state": {"method": "r²SCAN", "program": "our DFT code", "energy_above_hull_meV_per_atom": 92, "magnetic_order": "antiferromagnetic", "kind_of_order_is_decided_in_this_method": false}, "notes_on_the_results": {"notes": ["The remaining notes are on the crystal's structure and ground state.", "The magnetic order is undecided, since the lowest states are too close to rank with confidence."]}, "run_times": {"this_property": ["Our DFT code, r²SCAN single point with Bader charges (16 atoms, 288 k-points, spin-polarised): 1.8 min on 16 vCPUs (AMD EPYC)."]}}